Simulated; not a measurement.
{"what": "Modifying a surface, as before an etch: O replaced by 2 F, on a rearranged form of amorphous Al₂O₃ with F", "coverage": "3 exchanges in the cell, which is 2.7 per nm²", "series": "The coverage changes, through 1, 2, 3, 4 and 6 in the cell.", "method": "Plane-wave PAW DFT in our DFT code, with a smooth cutoff centred on 570 eV, a Γ-centred 2×2 mesh, a dipole correction, and Gaussian smearing of 0.02 eV, extrapolated to zero. Slabs and gases were relaxed in r²SCAN+rVV10. RPBE, rev-vdW-DF2 and HSE06 are single points on the r²SCAN+rVV10 structures and lattice, and of those only rev-vdW-DF2 has dispersion. The cell keeps the untreated lattice, so a modified layer can be strained. Energies have no zero-point, thermal or spin–orbit terms, and none is a barrier. Each slab's energy had a search for lower electronic states, spin-polarised ones included (a lighter one in HSE06). Each gas is the lowest of a few shapes, in each functional's own lowest spin, which needn't be the measured ground state.", "starting_surface": "Al₃₆F₈H₆O₅₃, over 110.9 Å². The slab was cut from a glass that the learned potential PET-MAD-S 1.6 quenched from the melt, and that r²SCAN+rVV10 relaxed to zero stress. Its lower part is held, and carries three split water molecules. That potential placed the water, and annealed the slab, and r²SCAN+rVV10 then chose among several forms. The top's F atoms took the places of the hydroxyls from four split water molecules. This is one patch of 1.1 nm² of one glass, whose sites differ from each other and from other patches'. All that, and any count in its name, describes the surface as it was first made. A further search with nothing added, on learned potentials and then in DFT, found a rearranged form, which is the start here. Its energy against the first, in eV a cell, is -1.16 in r²SCAN+rVV10, -1.45 in RPBE and -1.20 in rev-vdW-DF2. Back bonds broken: 5 Al–O and 3 Al–F. New ones: 3 Al–F and 3 Al–O. Some F has gone into the slab, down to 3.7 Å under the first form's top cation. Atoms other than H, N, O, S and halogens that lie over 1.2 Å from the first places that they best match: 1 Al (up to 1.8 Å; 1 lifted, by up to 1.6). A real surface needn't have this form.", "search": "Basin hopping with short anneals, on the learned potentials PET-MAD-XS and PET-MAD-S (1.6), which have no spin, tried 5,675 structures, with the added atoms on the surface, in its bonds and beneath it. From the lowest, 200 more were tried on another learned potential. The lowest from a search that began on the surface as it was first made was a start and a candidate too. The lowest structures at a neighbouring coverage (after a further search) were also tried here, first on a learned potential. The surface's own atoms could move, but none was added or lost beyond the exchange, which fixes only the net composition. A structure didn't count if a molecule had come off, if two like added atoms had bonded, if one lay among the held atoms, or if it stood over 6 Å above the starting top. DFT calculated 20 of them and relaxed 6, with PET-MAD-S choosing the optimiser's steps. The lowest in this cell needn't be the real surface's form, nor one that it can reach.", "known_errors": "This surface's values haven't been checked against measurements. On elemental metals, r²SCAN+rVV10 overbound 14 measured adatoms by a mean 12% of their bonds (0.41 eV), and RPBE erred by 5%. Against nine measured enthalpies of reactions among main-group gases, the bare electronic energies were off by a mean 2% (0.16 eV) in r²SCAN+rVV10, 8% in RPBE, 5% in rev-vdW-DF2 and 2% in HSE06. Against four of tungsten's fluorides, which also lack spin–orbit coupling, r²SCAN+rVV10 overbound by a mean 7% (0.9 eV). Removal energies haven't been checked against measurements, and aren't etch rates. They can jump by several eV between coverages, with how well the hole heals. Of about 1,600 whose remaining atoms another calculation also reached, a fifth were over 10% lower with the rest in its lowest known form. RPBE's removal energies can be far below the others'. In one test each on Si, TiN and HfO₂, relaxing the slabs in RPBE at its own volume raised them by 1, 5 and 19% (up to 0.65 eV), which closed under a fifth of that difference. A second search, twice as hard and from another seed, ended over 0.05 eV a cell above or below the first in 3 of 78 plain overlayers, and in 33 of 76 rebuilt layers. Those 33 differed by a median 3% of the mean reaction energy (0.04 eV), and four by over 10%. On the same structures and one k-point, VASP differed from our DFT code by a mean 0.7% in both 173 reaction energies (0.01 eV) and 100 removal energies (0.03 eV). Lower structures can still have been missed. A rebuilt layer's shift of levels depends on the structure that its search ended in, which all the methods share. In 76 such layers a second search moved it by a mean 22% (0.24 eV) in r²SCAN+rVV10, and by up to 2 eV, with a change of sign. It moved 78 plain overlayers' shifts by a mean 4%, and seven of those by 0.05 to 0.5 eV.", "lowest_structure_in_r²SCAN+rVV10": "Back bonds broken in the cell, besides those of the atoms that were exchanged: 0. Added atoms that lie beneath a neighbour: 2. Atoms other than H, N, O, S and halogens that lie over 1.2 Å from the starting places that they best match: 2 Al (up to 2.9 Å). New bonds among the surface's own atoms: 1 Al–O.", "reaction_energies_eV (negative is downhill)": [{"reaction": "O(surface) + 2 HF(g) → 2 F(surface) + H₂O(g)", "mean_from_the_starting_surface": {"r²SCAN+rVV10": -1.71, "RPBE": -1.18, "rev-vdW-DF2": -1.47, "HSE06": -1.47}, "methods_on_its_sign": "they agree", "mean_from_2_to_3_in_the_cell": {"r²SCAN+rVV10": -1.87, "RPBE": -1.31, "rev-vdW-DF2": -1.63, "HSE06": -1.58}}, {"reaction": "O(surface) + F₂(g) → 2 F(surface) + 1/2 O₂(g)", "mean_from_the_starting_surface": {"r²SCAN+rVV10": -4.85, "RPBE": -4.22, "rev-vdW-DF2": -4.46, "HSE06": -4.67}, "methods_on_its_sign": "they agree"}], "taking_off_an_atom": {"about": "The energy to take one atom of the surface into the gas, alone or with ligands from within 5 Å. PET-MAD-S ranked up to 12 unlike atoms that have enough within that reach, mostly with only their own and the nearest others, and DFT relaxed what the easiest of those left behind. That had no further search, so each value is an upper bound on its reaction's energy in this cell. A lone atom was taken from a modified site. Bonds and moves are net changes, since a like atom can drop into the hole. Only these products were tried.", "from_this_surface": [{"leaves_as": "AlF₃(g)", "its_unpaired_electrons_in_r²SCAN+rVV10": 0, "energy_eV": {"r²SCAN+rVV10": 2.98, "RPBE": 1.5, "rev-vdW-DF2": 2.49, "HSE06": 2.29}, "methods_on_the_sign": "they agree", "bonds_cut": {"Al–O": 1, "Al–F": 1}, "net_bonds_gained_by_the_rest": {"Al–F": -1, "Al–O": -1}, "its_ligands": "It had 3 of its 3 ligands already.", "atoms_tried": 9, "largest_move_of_the_rest_Å": 0.9}]}, "the_modified_layer": {"about": "All in r²SCAN+rVV10, as means over each group. For the surface's own atoms, two numbers are the values before and after the modification. Bonds are judged by distance. A back bond joins two of the starting surface's atoms, other than H and terminal groups, and counts as broken once it's 25% longer or another atom has gone into it. ICOHP (more negative for a stronger covalent bond, and not a bond energy) and the bond order ICOBI come from our DFT code's own, still provisional projection, and compare only between bonds of the same elements. Bader's charges are left out where their basins are in doubt. Löwdin's depend on the projection, and show only trends.", "added_atoms": [{"atoms": "3 F, bonded to 2 Al", "height_over_those_Å": 0.78, "Bader_charge_e": -0.9, "Löwdin_charge_e": -0.47, "F–Al": {"length_Å": 1.827, "range_Å": [1.75, 1.99], "ICOHP_eV": -4.99, "ICOBI": 0.37}}, {"atoms": "2 F, bonded to 2 Al, with at least one of those over 0.6 Å above it", "height_over_those_Å": 0.07, "Bader_charge_e": -0.91, "Löwdin_charge_e": -0.47, "F–Al": {"length_Å": 1.846, "range_Å": [1.76, 1.93], "ICOHP_eV": -5.0, "ICOBI": 0.37}}, {"atoms": "1 F, bonded to 1 Al", "height_over_those_Å": 0.5, "Bader_charge_e": -0.88, "Löwdin_charge_e": -0.53, "F–Al": {"length_Å": 1.653, "ICOHP_eV": -7.43, "ICOBI": 0.61}}], "lowest_and_highest_added_atom_over_the_starting_top_Å": [-2.62, -0.45], "mean_distance_to_the_nearest_like_added_atom_Å": {"F": 2.45}, "the_surface's_atoms": [{"atoms": "4 Al, bonded to 1 F of the added atoms", "rise_Å": -0.05, "Bader_charge_e": [2.59, 2.61], "change_of_Löwdin_charge_e": 0.02, "back_bonds_an_atom": {"before": 4.2, "kept": 3.5, "lost_in_the_exchange": 0.8, "new": {"O": 0.2}}, "kept_back_bonds": {"to": "F, O", "length_Å": [1.844, 1.859], "ICOHP_eV": [-5.34, -5.24], "ICOBI": [0.481, 0.466]}}, {"atoms": "2 Al, bonded to 2 F of the added atoms", "rise_Å": 0.55, "Bader_charge_e": [2.59, 2.62], "change_of_Löwdin_charge_e": 0.09, "back_bonds_an_atom": {"before": 3.5, "kept": 2.0, "lost_in_the_exchange": 1.5}, "kept_back_bonds": {"to": "F, O", "length_Å": [1.806, 1.819], "ICOHP_eV": [-5.58, -5.43], "ICOBI": [0.502, 0.48]}}, {"atoms": "1 Al, bonded to 3 F of the added atoms", "rise_Å": -0.04, "Bader_charge_e": [2.59, 2.63], "change_of_Löwdin_charge_e": 0.06, "back_bonds_an_atom": {"before": 3.0, "kept": 1.0, "lost_in_the_exchange": 2.0}, "kept_back_bonds": {"to": "O", "length_Å": [1.743, 1.791], "ICOHP_eV": [-6.26, -5.99], "ICOBI": [0.585, 0.569]}}], "broken_back_bonds_in_the_cell": 0}, "levels_eV": {"about": "The edges are the highest filled and lowest empty levels on the mesh, from the vacuum over the top face. The whole slab's are often states of its untreated back, so the upper half's take only levels with a third or more of their weight above about the starting slab's middle, and can jump by 1 eV or more as a level crosses that share. They are a thin slab's, which may be surface states, and aren't the bulk's ionisation energy or electron affinity.", "edges": {"r²SCAN+rVV10": {"before": {"whole_slab": [-8.77, -4.01], "upper_half": [-8.82, -3.23]}, "after": {"whole_slab": [-9.06, -4.25], "upper_half": [-9.1, -3.38]}}, "HSE06": {"before": {"whole_slab": [-9.63, -3.83], "upper_half": [-9.7, -3.15]}, "after": {"whole_slab": [-9.95, -4.1], "upper_half": [-9.99, -3.33]}}}, "rise_of_the_vacuum_level_over_the_held_atoms'_potential": {"r²SCAN+rVV10": 0.26, "RPBE": 0.25, "rev-vdW-DF2": 0.24, "HSE06": 0.27}}, "other_structures": {"others_that_r²SCAN+rVV10_relaxed_to_within_0.01_to_0.2_eV_a_cell": 0, "some_with_other_sites_or_bonds (which needn't be the next lowest)": [{"r²SCAN+rVV10_energy_above_this_one_eV_a_cell": 0.43, "added_atoms": "2 F bonded to 1 Al; 2 F bonded to 2 Al; 2 F bonded to 2 Al, with at least one of those over 0.6 Å above it. Broken bonds of the surface's own: 0. New ones: 1."}, {"r²SCAN+rVV10_energy_above_this_one_eV_a_cell": 1.29, "added_atoms": "5 F bonded to 2 Al; 1 F bonded to 1 Al. Broken bonds of the surface's own: 0."}]}, "structure": {"about": "Relaxed in r²SCAN+rVV10, in Cartesian Å, and without its 54 deepest atoms.", "cell": [[10.363, 0.0, 0.0], [-0.074, 10.699, 0.0], [0.0, 0.0, 31.0]], "added": ["F 5.30 0.28 12.94", "F 6.85 2.77 12.72", "F 4.04 8.56 12.24", "F 9.89 1.48 11.03", "F 7.48 1.30 10.92", "F 3.04 10.10 10.77"], "others": ["F 9.19 2.01 13.39", "F 6.58 8.47 13.28", "F 4.27 3.36 13.22", "Al 5.55 9.44 12.44", "Al 5.33 3.22 11.98", "Al 8.48 2.40 11.97", "F 8.88 6.63 11.83", "O 8.69 4.03 11.24", "O 5.99 4.70 11.24", "F 1.15 8.00 11.19", "Al 7.62 5.53 11.07", "O 3.46 6.63 10.81", "Al 2.89 8.34 10.79", "O 6.12 9.70 10.75", "O 6.51 6.99 10.69", "O 5.02 1.98 10.68", "O 3.29 3.99 10.66", "O 0.58 5.51 10.56", "Al 9.97 7.03 10.42", "Al 5.08 5.97 10.37", "Al 2.30 5.34 10.30", "Al 5.96 0.63 10.04", "O 8.80 8.57 9.97", "Al 7.03 8.44 9.88", "Al 3.62 2.56 9.78", "Al 9.72 4.37 9.76", "F 0.60 3.13 9.72", "Al 0.59 1.32 9.65", "O 0.85 10.27 9.55", "O 8.65 5.90 9.50", "O 2.37 1.48 9.30", "F 8.19 3.21 9.00", "O 2.83 8.53 8.95", "Al 10.07 9.18 8.92", "Al 2.67 10.41 8.83", "O 0.32 7.48 8.73", "O 4.60 0.02 8.68", "O 5.22 5.80 8.64", "O 7.03 0.57 8.55", "O 2.46 5.63 8.54", "F 4.38 3.27 8.39", "O 9.81 1.30 8.23", "O 6.36 8.43 8.17", "Al 2.00 7.26 8.06", "Al 8.15 1.81 8.01", "O 10.08 4.64 7.89"]}, "run_times": ["r²SCAN+rVV10 relaxation of the starting surface in our DFT code, with other functionals' single points, 2 runs (103 atoms): 857 to 1,030 s each on 16 vCPUs (Intel Xeon).", "r²SCAN+rVV10 relaxations of a gas in our DFT code, with other functionals' single points, 5 runs (2 to 4 atoms): 85 to 1,851 s each on 8 vCPUs (AMD EPYC).", "relaxations with the treatment undone, on the learned potential PET-MAD-S (1.6): 154 s on 16 vCPUs (AMD EPYC 9755).", "HSE06 single points in our DFT code, from r²SCAN+rVV10's states, 2 runs (103 to 106 atoms): 417 to 906 s each on 32 vCPUs (Intel Xeon).", "basin hopping on the learned potentials PET-MAD-XS and PET-MAD-S (1.6), 4 runs (106 atoms): 1,417 to 1,906 s each on 16 vCPUs (AMD EPYC).", "random changes to structures, with no calculation: 11 s on 4 vCPUs (AMD EPYC).", "relaxations with a learned potential, and not DFT, 2 runs (106 atoms): 1 to 15 s each on one shared H100.", "r²SCAN+rVV10 relaxations of a coverage's candidates in our DFT code, with other functionals' single points (106 atoms): 1,541 s on 16 vCPUs (Intel Xeon).", "r²SCAN+rVV10 relaxations of the surfaces that products leave behind, in our DFT code, with other functionals' single points (102 atoms): 386 s on 16 vCPUs (AMD EPYC)."]}